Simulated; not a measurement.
{"formula": "RuSbTe", "space_group": "P2_1/c", "property": "pair of antisites", "of": {"defect": "Sb and Te on each other's sites", "charge": 0}, "method": {"name": "r²SCAN supercell, relaxed in a fixed cell", "program": "dft", "known_error": "It wasn't checked against measurement; in our tests larger cells changed it by up to 0.52 eV, and may change it by more where the two atoms aren't neighbours or leave their sites."}, "notes": ["Two nearby atoms of unlike elements, from among Ru, Sb and Te, were exchanged in a supercell of 72 atoms that repeats every 12.3 Å, and all atoms were relaxed in the fixed cell.", "Only the neutral defect was calculated, though in a crystal with a gap a charged one may cost less.", "The values leave out spin–orbit coupling."], "caution": "The crystal's structure or ground state is in some doubt; see the notes after the results.", "structure": {"cell": {"a": 6.648, "b": 6.565, "c": 6.712, "beta": 113.97}, "sites": [["Ru", "4e", 0.2233, 0.0003, 0.2062], ["Sb", "4e", 0.3591, 0.1396, 0.618], ["Te", "4e", 0.1538, 0.635, 0.3201]], "relaxed_in": "r²SCAN", "starting_structure": "a calculated one from the Materials Project"}, "values": {"energy_to_exchange_two_nearby_atoms_eV": 0.02}, "ground_state": {"method": "r²SCAN", "program": "dft", "energy_above_hull_meV_per_atom": 18, "magnetic_order": "none"}, "notes_on_the_results": {"notes": ["The cheapest pair that stays exchanged is Sb–Te (2.91 Å), whose exchange takes 0.02 eV.", "The mean distance to the atoms that were nearest to each site goes from 2.75 to 2.75 Å with Te on Sb's site (3 Ru and 1 Sb, which end at 2.70 to 2.91 Å) and from 2.60 to 2.60 Å with Sb on Te's site (3 Ru).", "The crystal's gap in r²SCAN is 0.69 eV, and the swap leaves no level deep in it, and no free electrons or holes.", "A learned potential (PET-OMat) gave DFT its first guesses, and found no other low minimum by pushing the atoms around this pair, leaving aside any in which it goes back. Also relaxed: Ru–Sb (2.68 Å), 4.58 eV higher; Ru–Sb (4.39 Å), 6.13 eV higher; Ru–Sb (4.58 Å), 6.54 eV higher; Ru–Sb (4.49 Å), 6.61 eV higher; Ru–Sb (4.86 Å), 6.68 eV higher; Ru–Sb (4.30 Å), 6.71 eV higher; Ru–Sb (4.79 Å), 6.76 eV higher; Ru–Te (4.29 Å), 7.62 eV higher. Ru–Te (2.60 Å), Ru–Sb (2.70 Å) and Ru–Te (2.62 Å) don't count, since on relaxing one of the two atoms goes back to its own site. Further pairs were relaxed only with that potential, which puts Ru–Te (4.42 Å), Ru–Te (4.31 Å), Ru–Te (4.16 Å) and Ru–Te (4.72 Å) higher, though it can misrank them.", "The remaining notes are on the crystal's structure and ground state.", "The crystal lies 18 meV per atom above another structure of this formula, one from our own calculations in space group P2_1/c too but with its atoms arranged differently.", "Without spin–orbit coupling, a narrow gap in r²SCAN of a compound of Sb, Te, Hg or Tl can be too wide as well as too narrow."]}, "run_times": {"this_property": ["The learned potential PET-OMat, relaxations of a supercell with an antisite pair, 2 runs (72 atoms): 40 s (11 defect positions) and 48 s (5 defect positions) on 16 vCPUs (AMD EPYC).", "r²SCAN relaxation in a fixed cell, 16 runs (72 atoms, 6 k-points): from 46 s (4 steps) to 4.9 min (28 steps) on 16 vCPUs (AMD EPYC), summing to 30 min.", "r²SCAN single point, 22 runs (72 atoms): from 70 s to 2.7 min (both of those: 6 k-points, spin-polarised) on 16 vCPUs (AMD EPYC), summing to 41 min.", "r²SCAN single point, 2 runs (12 atoms): 9 s (36 k-points) and 19 s (162 k-points) on 4 vCPUs (AMD EPYC).", "Together these used 19 vCPU-hours.", "Its runs, timed or not, include those on the perfect crystal."]}}